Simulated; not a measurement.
{"material": "Na(110) on C-ended Ti₃AlC(001) (antiperovskite structure)", "family": "metal films on conducting carbides and nitrides", "design": {"metal": "Na(110)", "substrate": "Ti3AlC(001):C"}, "interface": "Na(110) on C-ended Ti₃AlC(001) (antiperovskite structure)", "metal_structure": "bcc", "model": "A clean film on a clean face, at 0 K. It is strained to a common cell with at least six of its atoms to a layer, and never to a smaller one or a multiple of that, even where the two lattices match, so it usually meets the face at many different sites. The work of adhesion is the work to part them, or twice the metal's surface energy if that is less. The contact angle follows from it by the Young–Dupré equation.", "method": "r²SCAN+rVV10 with PAW at 450 eV, in the DFT code. The learned potential PET-MAD searched for the face's reconstruction and the film's placing, and DFT relaxed the lowest that it found, with the ceramic's lower half held and the film's outer layers rigid. There is no dipole correction. Each material's crystal and surface energy, and an insulator's band edges, were calculated once beforehand, and aren't among this design's timed runs.", "check_against_measurements": {"summary": "The work of adhesion was compared with published wetting, mostly read at second hand (Samsonov 1980, Xiao 1996, Nicholas 1998, Frage 2002, and others). Nearly all is of liquid drops, whose works were divided by 0.78, the median ratio of the liquids' measured tensions to the calculated surface energies. Only six pairs on these crystals were scored, too few for a verdict. Changes between Ag, Cu, Co and Ni on TiN were 0.89 J/m² off, against 1.68 for predicting none. The one change of substrate was 2.7 J/m² off, against a single doubtful angle for Co on ZrN, so the least change is supported only for a change of metal. On TiN and TiC, Ag, Cu, Co and Sn came out 0.5 to 1.2 J/m² too high. Pairs that reacted in the laboratory or were disputed were left out, though some are allowed here, such as Co on TiC. The angle was not scored, and the height is unchecked. Those six are all on the rock salt structure. Two that were found later, Cu on Mo₂C and Ag on Ti₂SnC, were missed by 0.1 and 0.2 J/m². The second was calculated to wet fully, so its value is just twice silver's surface energy. The other structures are unchecked, as are films of Sb, Bi and compounds.", "properties": {"work of adhesion": {"bar": "missed, with an error in a change of 1.30 J/m² where at most 0.45 was allowed, on 4 independent changes where 8 were needed", "least_change_taken_as_resolved": "1.5 J/m²"}}}, "warnings": ["This face's ending names its highest atoms, or an ionic crystal's highest cation, which needn't make up its whole outer plane."], "work_of_adhesion_J_per_m2": 0.53, "work_to_part_J_per_m2": 1.15, "work_to_part_before_sides_relax_J_per_m2": 1.19, "work_to_part_by_PET_MAD_J_per_m2": 0.85, "given_back_as_sides_relax_J_per_m2": {"film": 0.01, "ceramic": 0.03}, "contact_angle_degrees": 0, "metal_surface_energy_J_per_m2": 0.26, "ceramic_surface_energy_mean_of_both_faces_J_per_m2": 2.25, "first_layer_above_highest_ceramic_atom_angstrom": 2.37, "first_layer_to_nearest_ceramic_atom": {"Na–Ti": {"least_angstrom": 3.19, "mean_angstrom": 3.29, "film_atoms": 7, "film_atoms_near_the_least": 7, "near_means_within_angstrom": 0.35}, "Na–Al": {"least_angstrom": 4.66, "mean_angstrom": 5.04, "film_atoms": 7, "film_atoms_near_the_least": 3, "near_means_within_angstrom": 0.35}, "Na–C": {"least_angstrom": 2.46, "mean_angstrom": 2.86, "film_atoms": 7, "film_atoms_near_the_least": 4, "near_means_within_angstrom": 0.35}}, "in_the_top_angstrom_of_a_cell_of_the_bare_face": "1 C and 2 Ti", "area_angstrom2": 86.5, "film_principal_strains": [-0.0016, -0.0116], "angle_as_laid_between_film_shortest_in_plane_bond_and_face_shortest_repeat_degrees": 9.5, "k_mesh": [5, 2, 1], "crystals": ["Ti₃AlC is indexed in Pm-3m, with a = 4.160 Å, as DFT relaxed it. It started from the Materials Project's entry mp-3271, which PET-MAD relaxed first."], "structure_relaxed_by_PET_MAD": {"cell_angstrom": [[4.16, 4.16, 0.0], [-8.321, 12.481, 0.0], [0.0, 0.0, 28.889]], "elements": ["Ti", "Ti", "Ti", "Ti", "Ti", "Al", "Al", "Al", "Al", "Al", "Ti", "Ti", "Ti", "Ti", "Ti", "Ti", "Ti", "Ti", "Ti", "Ti", "C", "C", "C", "C", "C", "Ti", "Ti", "Ti", "Ti", "Ti", "Al", "Al", "Al", "Al", "Al", "Ti", "Ti", "Ti", "Ti", "Ti", "Ti", "Ti", "Ti", "Ti", "Ti", "C", "C", "C", "C", "C", "Na", "Na", "Na", "Na", "Na", "Na", "Na", "Na", "Na", "Na", "Na", "Na", "Na", "Na", "Na", "Na", "Na", "Na", "Na", "Na", "Na", "Na", "Na", "Na", "Na", "Na", "Na", "Na"], "positions_angstrom": [[-2.081, 10.401, 5.5], [-6.241, 10.401, 5.5], [2.08, 2.08, 5.5], [2.08, 6.24, 5.5], [-2.081, 6.24, 5.5], [-4.16, 8.321, 5.611], [-4.16, 12.481, 5.611], [-0.0, 0.0, 5.611], [-0.0, 4.16, 5.611], [-0.0, 8.321, 5.611], [-2.08, 8.321, 7.549], [-2.08, 12.481, 7.549], [-6.241, 12.481, 7.549], [2.08, 4.16, 7.549], [-2.08, 4.16, 7.549], [-4.16, 10.401, 7.549], [-4.16, 14.561, 7.549], [0.0, 2.08, 7.549], [-0.0, 6.24, 7.549], [-4.16, 6.24, 7.549], [-2.08, 10.401, 7.549], [-6.241, 10.401, 7.549], [2.08, 2.08, 7.549], [2.08, 6.24, 7.549], [-2.08, 6.24, 7.549], [-2.08, 10.405, 9.629], [-6.237, 10.401, 9.622], [2.083, 2.082, 9.618], [2.079, 6.246, 9.618], [-2.078, 6.242, 9.628], [-4.159, 8.325, 9.644], [-4.155, 12.482, 9.65], [0.004, 0.002, 9.651], [-0.003, 4.168, 9.654], [0.0, 8.326, 9.646], [-2.078, 8.319, 11.53], [-2.069, 12.487, 11.545], [-6.231, 12.49, 11.541], [2.083, 4.162, 11.534], [-2.087, 4.158, 11.551], [-4.162, 10.397, 11.548], [-4.162, 14.557, 11.545], [0.006, 2.082, 11.538], [0.008, 6.252, 11.549], [0.005, 10.409, 11.531], [-2.077, 10.403, 11.952], [-6.244, 10.413, 11.886], [-6.241, 14.572, 11.868], [2.09, 6.24, 11.867], [-2.077, 6.244, 11.934], [2.33, 6.014, 14.353], [-1.279, 5.476, 14.425], [-0.48, 8.876, 14.342], [-3.981, 8.244, 14.298], [-3.363, 11.731, 14.417], [-6.774, 10.964, 14.365], [1.974, 2.212, 14.356], [-0.059, 0.29, 17.292], [0.506, 3.896, 17.339], [1.102, 7.493, 17.431], [-2.447, 6.914, 17.474], [-1.802, 10.43, 17.449], [-5.35, 9.8, 17.454], [-4.785, 13.364, 17.409], [2.68, 6.019, 20.412], [-0.886, 5.425, 20.412], [-0.292, 8.991, 20.412], [-3.858, 8.396, 20.412], [-3.264, 11.962, 20.412], [-6.83, 11.368, 20.412], [2.086, 2.453, 20.412], [0.005, 0.373, 23.389], [0.6, 3.939, 23.389], [1.194, 7.505, 23.389], [-2.372, 6.91, 23.389], [-1.778, 10.476, 23.389], [-5.344, 9.882, 23.389], [-4.749, 13.448, 23.389]]}, "structure_relaxed_by_DFT": {"cell_angstrom": [[4.16, 4.16, 0.0], [-8.321, 12.481, 0.0], [0.0, 0.0, 28.889]], "elements": ["Ti", "Ti", "Ti", "Ti", "Ti", "Al", "Al", "Al", "Al", "Al", "Ti", "Ti", "Ti", "Ti", "Ti", "Ti", "Ti", "Ti", "Ti", "Ti", "C", "C", "C", "C", "C", "Ti", "Ti", "Ti", "Ti", "Ti", "Al", "Al", "Al", "Al", "Al", "Ti", "Ti", "Ti", "Ti", "Ti", "Ti", "Ti", "Ti", "Ti", "Ti", "C", "C", "C", "C", "C", "Na", "Na", "Na", "Na", "Na", "Na", "Na", "Na", "Na", "Na", "Na", "Na", "Na", "Na", "Na", "Na", "Na", "Na", "Na", "Na", "Na", "Na", "Na", "Na", "Na", "Na", "Na", "Na"], "positions_angstrom": [[-2.081, 10.401, 5.5], [-6.241, 10.401, 5.5], [2.08, 2.08, 5.5], [2.08, 6.24, 5.5], [-2.081, 6.24, 5.5], [-4.16, 8.321, 5.611], [-4.16, 12.481, 5.611], [-0.0, 0.0, 5.611], [-0.0, 4.16, 5.611], [-0.0, 8.321, 5.611], [-2.08, 8.321, 7.549], [-2.08, 12.481, 7.549], [-6.241, 12.481, 7.549], [2.08, 4.16, 7.549], [-2.08, 4.16, 7.549], [-4.16, 10.401, 7.549], [-4.16, 14.561, 7.549], [0.0, 2.08, 7.549], [0.0, 6.24, 7.549], [-4.16, 6.24, 7.549], [-2.08, 10.401, 7.549], [-6.241, 10.401, 7.549], [2.08, 2.08, 7.549], [2.08, 6.24, 7.549], [-2.08, 6.24, 7.549], [-2.079, 10.401, 9.627], [-6.241, 10.403, 9.621], [2.081, 2.081, 9.617], [2.081, 6.241, 9.617], [-2.079, 6.241, 9.624], [-4.159, 8.321, 9.604], [-4.158, 12.48, 9.608], [0.001, -0.0, 9.613], [-0.001, 4.163, 9.613], [-0.001, 8.323, 9.608], [-2.083, 8.322, 11.492], [-2.07, 12.483, 11.49], [-6.231, 12.483, 11.506], [2.079, 4.161, 11.509], [-2.09, 4.16, 11.505], [-4.16, 10.394, 11.491], [-4.16, 14.554, 11.507], [0.002, 2.082, 11.509], [0.002, 6.252, 11.503], [0.0, 10.408, 11.491], [-2.082, 10.404, 11.94], [-6.243, 10.405, 11.894], [-6.241, 14.564, 11.865], [2.085, 6.238, 11.868], [-2.076, 6.239, 11.915], [2.358, 5.99, 14.324], [-1.264, 5.449, 14.328], [-0.509, 8.857, 14.294], [-4.035, 8.226, 14.265], [-3.344, 11.691, 14.307], [-6.81, 10.996, 14.328], [1.978, 2.21, 14.324], [-0.061, 0.286, 17.264], [0.492, 3.897, 17.281], [1.078, 7.486, 17.363], [-2.47, 6.889, 17.384], [-1.83, 10.414, 17.371], [-5.368, 9.783, 17.383], [-4.781, 13.34, 17.335], [2.669, 6.014, 20.35], [-0.897, 5.42, 20.35], [-0.302, 8.986, 20.35], [-3.868, 8.391, 20.35], [-3.274, 11.957, 20.35], [-6.84, 11.363, 20.35], [2.075, 2.448, 20.35], [-0.005, 0.368, 23.327], [0.589, 3.934, 23.327], [1.184, 7.5, 23.327], [-2.383, 6.906, 23.327], [-1.788, 10.472, 23.327], [-5.354, 9.877, 23.327], [-4.76, 13.443, 23.327]]}, "work_of_adhesion_is_capped": "The calculated work to part is larger than the metal's own work of cohesion, so the work of adhesion is the latter. The work to part is the interface's, and a margin of under about 0.1 J/m² doesn't settle which would break first.", "run_times": ["search of a film's placings with PET-MAD (78 atoms): 47 s on 16 vCPUs (AMD EPYC).", "r²SCAN+rVV10 relaxation of a slab, 5 runs (28 to 78 atoms): 11 to 649 s each on 16 vCPUs (AMD EPYC, Intel Xeon)."]}